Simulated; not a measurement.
{"formula": "ScTaO4", "space_group": "Pnc2", "property": "point defect", "of": {"defect": "V on Sc's site"}, "method": {"name": "r²SCAN supercell at one k-point, searched from several starting structures in PBEsol, corrected for its size, and set against HSE06's band edges", "program": "VASP 6.6.1, with our DFT code for the band edges and the permittivity, and pydefect 0.10.1 for the correction", "known_error": "Twenty-nine levels of Ti to Cu, nearly all in tetrahedral semiconductors, were 0.2 eV from measured ones on average, but both in gaps of over 3.5 eV were 0.8 too high; formation energies were 0.5 eV off for Schottky and Frenkel pairs, nearly all in halides, and a like calculation of neutral oxygen vacancies was 0.8 eV off."}, "notes": ["Charges from +2 to −4 were calculated, in a supercell of 96 atoms whose images lie 11.1 Å apart. There, at one mean-value k-point, away from Γ, VASP relaxed 37 defect structures with PBEsol, and then, with r²SCAN, the best at each charge that the defect held. A relaxation stops, often at its first step in the second functional, once it is predicted to gain under 4 meV more in the first or 8 meV in the second, and that gain is counted. One that runs out of steps may have up to 50 meV left. The size correction (after Kumagai and Oba) uses a static permittivity of 21 to 27 by axis.", "Only the nearest neighbours are listed, so longer bonds may be left out. In such a compound of Ta, HSE06's gap may be too wide as well as too narrow, and the levels' depths err with it. The edges' error also passes into the formation energies of charged states, and of those with a shallow or localised carrier.", "The remaining notes are on the crystal's structure and ground state.", "In a wide-gap oxide of Ti, V, Nb, Ta, Mo or W, the gap in r²SCAN is typically 0 to 15% below the measured edge of absorption, by our tests."], "caution": "Some of these results are doubtful; see the notes after them.", "values": {"host_band_gap_eV": 5.24, "stable_charges": [2, 1, 0, -1], "further_charges_may_be_stable": true, "transition_levels": [{"charges": "+2/+1", "above_valence_band_eV": 2.23, "below_conduction_band_eV": 3.01}, {"charges": "+1/0", "above_valence_band_eV": 2.88, "below_conduction_band_eV": 2.36}, {"charges": "0/-1", "above_valence_band_eV": 4.21, "below_conduction_band_eV": 1.03}], "formation_energy_with_fermi_level_at_valence_band_top_eV": {"+2": -4.89, "+1": -2.66, "0": 0.22, "-1": 4.43}, "formation_energy_with_fermi_level_in_mid_gap_eV": -0.04, "growth_for_these_energies": {"favours_the_defect": "most", "chemical_potentials_from_elements_at_0_K_eV": {"V": -3.43, "Sc": -6.55}, "in_equilibrium_with": ["solid TaVO₄ from the Materials Project"]}, "unpaired_electrons": {"+2": 0, "+1": 1, "0": 2, "-1": 3}, "capture_of_a_carrier": {"charge_before": 0, "captures": "hole", "zero_phonon_line_eV": 2.88, "relaxation_energy_eV": 0.85, "mean_phonon_energy_meV": 76, "huang_rhys_factor": 11.3, "classical_barrier_to_nonradiative_capture_eV": 1.21, "emission_peak_if_radiative_eV": 2.03, "emission_width_at_300_K_eV": 0.63}}, "structure": {"cell": {"a": 5.141, "b": 4.781, "c": 5.686}, "sites": [["Sc", "2a", 0, 0, 0], ["Ta", "2b", 0.5, 0, 0.354], ["O", "4c", 0.1862, 0.212, 0.2857], ["O", "4c", 0.342, 0.738, 0.5638]], "relaxed_in": "r²SCAN", "starting_structure": "a calculated one from the Alexandria database"}, "ground_state": {"method": "r²SCAN", "program": "our DFT code", "energy_above_hull_meV_per_atom": 17, "magnetic_order": "none"}, "notes_on_the_results": {"notes": ["Aligned by the mean electrostatic potential, HSE06's valence-band top lies 0.71 eV below r²SCAN's, and its conduction-band bottom 0.39 eV above r²SCAN's, whose gap is 4.14 eV with the supercell's settings. These values leave out spin–orbit coupling, which narrows the ground state's gap by 0.02 eV. Unless it is said below, a deep level stays put while those edges move, so its depth changes by that edge's shift.", "At a charge of +2, it has 6 O at 1.77 to 2.05 Å, where Sc had 6 O at 2.07 to 2.14 Å. At a charge of +1, with one unpaired electron and 89% of the atoms' spin on one V, it has 6 O at 1.79 to 2.05 Å, where Sc had 6 O at 2.07 to 2.14 Å. At a charge of 0, with two unpaired electrons and 93% of the atoms' spin on one V, it has 6 O at 2.01 to 2.08 Å, where Sc had 6 O at 2.07 to 2.14 Å. At a charge of −1, with three unpaired electrons and 90% of the atoms' spin on one V, it has 6 O at 2.11 Å, where Sc had 6 O at 2.07 to 2.14 Å.", "At a charge of 0 the defect can capture a hole from the valence-band top, which frees 2.88 eV. The atoms then move, by 1.8 amu^½ Å in mass-weighted distance, and give 0.85 eV to phonons, so the emission peaks at 2.03 eV. Of that relaxation, 0.32 eV is the correction for the cell's size, mostly for the ions' polarisation beyond it. The motion and its forces are only those within the cell. By the forces that set off that motion, the phonons' mean energy is 76 meV, and so the Huang–Rhys factor is 11. That makes the band 0.60 eV wide at half its height in the cold, and 0.63 eV at 300 K. The two states' parabolas cross 1.2 eV up, which is the classical barrier to capture without light. Any error in HSE06's gap passes into these energies. Stiff modes rule the phonons' mean energy, so the Huang–Rhys factor is a lower bound. This isn't the light of a transition within V's own d or f shells, which wasn't calculated. The hole is taken from its band's edge, though by this method it first traps itself in this crystal, by 0.71 eV, which would lower the zero-phonon line by as much. In our tests in GaN, this method's emission peaks were 0.15 to 0.9 eV too low.", "Where V has a partly filled d or f shell, its levels are less sure, since r²SCAN misplaces such a shell. At a charge of −2 a state with two unpaired electrons lay lowest in PBEsol, but had some of its charge in a band. So the one that was kept, with no unpaired electrons, may be an excited state, and that charge more stable than it seems.", "With the Fermi level at the valence-band top, the formation energy is 10.96 eV at a charge of −2 and 22.15 eV at −4. By these runs those charges are never stable, and in a larger cell the defect may not keep them.", "O₂ is taken as no richer than at 1000 K and 1 bar, and all else is at 0 K. With the Fermi level less than 2.66 eV above the valence-band top, or less than 0.81 eV below the conduction-band bottom, its energy is below zero, so it would form until it had pushed the Fermi level back.", "The remaining notes are on the crystal's structure and ground state.", "The crystal lies 17 meV per atom above another structure of this formula, one from the Materials Project in space group P2/c."]}, "run_times": {"this_property": ["Our DFT code, r²SCAN single point (12 atoms, 72 k-points): 10 s on 4 vCPUs (AMD EPYC).", "Our DFT code, HSE06 single point with band energies (12 atoms, 36 k-points, bands at 1 k-point): 24 s on 16 vCPUs (AMD EPYC).", "Our DFT code, r²SCAN single point with band energies (12 atoms, 128 k-points, bands at 4 k-points): 13 s on 4 vCPUs (AMD EPYC).", "Our DFT code, r²SCAN DFPT Γ-point phonons, permittivity and Born charges with their ground state (12 atoms, 72 k-points, further k-points of its own for the field's response): 25 s on 16 vCPUs (AMD EPYC).", "pydefect, finite-size charge corrections, 39 runs: 2 to 3 s each on 4 vCPUs, summing to 85 s.", "Its runs, timed or not, include those on the perfect crystal, and any on an element, but not those behind its hull of competing phases."]}}